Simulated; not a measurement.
{"formula": "CaCeAs2", "space_group": "R-3m", "property": "refractive index and optical absorption", "method": {"name": "r²SCAN+rVV10 by independent particles, moved to HSE06's gap, without excitons, local fields, phonons or spin–orbit coupling", "program": "dft", "known_error": "In our tests on 54 crystals with direct gaps over 1.2 eV, it missed the refractive index measured below the gap by 3% on average, while Abbe numbers were about a quarter too high, and absorption near the edge was often only half the measured."}, "notes": ["r²SCAN+rVV10 misplaces the f levels of Ce, so the transitions from or to them are unreliable.", "The onsets share the error of HSE06's gap. In our three tests on gaps that end in an empty f level, HSE06 without spin–orbit coupling lay 0 to 1.1 eV above the measured optical gap.", "The remaining notes are on the crystal's structure and ground state.", "r²SCAN leaves the 4f electron of trivalent Ce at the Fermi level, which can make an insulator a metal. A partly filled 4f shell has several states in r²SCAN, and a calculation can end in one that is up to 0.1 eV per atom above the lowest."], "caution": "Some of these results are doubtful; see the notes after them.", "values": {"refractive_index_at_long_wavelengths": 3.51, "electronic_permittivity": 12.3, "refractive_index_at_589_nm": 4.75, "refractive_index_at_589_nm_by_polarisation": {"across c": 4.9, "along c": 4.43}, "birefringence_at_long_wavelengths": 0.323, "birefringence_at_589_nm": 0.474, "abbe_number": null, "onset_of_direct_absorption_at_1_per_μm_eV": 1.61, "onset_above_band_gap_eV": 0.54, "onset_of_direct_absorption_at_10_per_μm_eV": 1.77, "direct_absorption_at_589_nm_per_μm": 39, "efficiency_of_an_ideal_solar_cell_0.5_μm_thick_by_direct_absorption_percent": 18.0}, "structure": {"cell": {"a": 4.23, "c": 20.334}, "sites": [["Ca", "3a", 0, 0, 0], ["Ce", "3b", 0, 0, 0.5], ["As", "6c", 0, 0, 0.2449]], "relaxed_in": "r²SCAN+rVV10", "starting_structure": "a calculated one from the Alexandria database"}, "ground_state": {"method": "r²SCAN+rVV10", "program": "dft", "energy_above_hull_meV_per_atom": 0, "magnetic_order": "none"}, "notes_on_the_results": {"notes": ["Every transition is moved up by 0.75 eV, which makes the least direct gap 1.51 eV, as in HSE06. The band gap in HSE06 is 1.06 eV, and without phonons nothing is absorbed between the two.", "The transition across r²SCAN+rVV10's least direct gap, at Γ, is forbidden or nearly so: its Kane energy 2|p|²/m is under 0.01 eV. The first transition at that point whose mean Kane energy is 1 eV or more lies 1.86 eV higher.", "The polarisations' onsets lie close together: their spread, from where one reaches 1 per μm to where all do, is 0.03 eV.", "Up to 9 eV, the mean ε₂, smoothed by 0.1 eV, has peaks of 21 at 2.3 eV and 11 at 6.3 eV.", "Light of 589 nm lies above the direct gap, so the index there is the real part of a complex one, which we haven't tested and which can change fast with the wavelength. The mean index doesn't rise from 656 nm to 486, where it is 5.28 and 3.06, so it has no Abbe number.", "Sunlight (AM1.5G) offers 45.1 mA/cm² above the band gap of 1.06 eV, of which a film 500 nm thick on a mirror, with no reflection at its front, absorbs 25.8 by direct transitions. With only the radiative loss of a perfect absorber with that gap, a film's efficiency would be 18.0%. With so indirect a gap a real film also absorbs with a phonon's help, as silicon does, and could be far more efficient.", "Spin–orbit coupling, which is left out, narrows the band gap by 0.06 eV, and may move the onsets by as much.", "The remaining notes are on the crystal's structure and ground state.", "At its size, the gap in r²SCAN+rVV10 is typically 20 to 40% too narrow, by our tests, and can be under half the real one.", "Its Ce comes out tetravalent, with no moment, which is doubtful in a compound without N, O, F or Cl: in our tests Ce was trivalent in all 30 such compounds that had a gap and a measured structure, though most of their formulas ask for that. So the real crystal, if it exists, may have moments on Ce, and then a narrower gap or none, whatever the method's usual error."]}, "run_times": {"this_property": ["HSE06 single point with band energies (4 atoms, 196 k-points, bands at 3 k-points): 58 s on 16 vCPUs (AMD EPYC).", "r²SCAN+rVV10 single point with independent-particle optics (4 atoms, 338 k-points, 169-point k-mesh for the optics, 63 bands, k·p interpolation between the k-points): 28 s on 4 vCPUs (AMD EPYC).", "r²SCAN+rVV10 single point with independent-particle optics (4 atoms, 338 k-points, 1 k-point for the optics, 24 empty bands): 14 s on 4 vCPUs (AMD EPYC).", "Together these used 18 vCPU-minutes."]}}